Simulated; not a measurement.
{"formula": "La2Zn2Ga", "space_group": "C2/m", "property": "Bader charges", "method": {"name": "r²SCAN, with Bader's analysis of the density", "program": "our DFT code", "known_error": "In our tests on over 100 crystals, our DFT code's and VASP's mean charges of an element differed by 0.01 e in the median, and by about 0.3 e at most, in perchlorates, where our DFT code's match a calculation with all the electrons."}, "notes": ["Sites are numbered by element in the order of the structure's list, and are given only where an element's atoms differ by 0.05 e or more.", "A Bader charge is not an oxidation state: in a salt it's usually smaller, and in an alloy it also counts how the atoms share the space.", "Our own script averages the atoms' charges, and gives any maximum of the density on a bond between two like atoms of a non-metal or metalloid to those atoms.", "Electrons between the atoms, as in an electride, count as an atom's unless the density has a maximum there."], "values": {"mean_charges_e": {"La": 1.23, "Zn": -0.79, "Ga": -0.9}, "charges_of_unlike_sites_e": {"La1": 1.3, "La2": 1.17, "Zn1": -0.51, "Zn2": -1.06}, "mean_basin_volumes_Å3": {"La": 26.0, "Zn": 23.3, "Ga": 23.8}}, "structure": {"cell": {"a": 10.788, "b": 4.624, "c": 11.176, "beta": 118.61}, "sites": [["La", "4i", 0.0264, 0, 0.3408], ["La", "4i", 0.2026, 0, 0.1106], ["Zn", "4i", 0.3595, 0, 0.4453], ["Zn", "4i", 0.4965, 0, 0.1127], ["Ga", "4i", 0.2737, 0, 0.6561]], "relaxed_in": "r²SCAN", "starting_structure": "a calculated one from the Alexandria database"}, "ground_state": {"method": "r²SCAN", "program": "our DFT code", "energy_above_hull_meV_per_atom": 34, "magnetic_order": "none"}, "run_times": {"this_property": ["Our DFT code, r²SCAN single point with Bader charges (10 atoms, 450 k-points): 22 s on 16 vCPUs (AMD EPYC)."]}}